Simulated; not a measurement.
{"formula": "Zr10Ga3Bi3", "space_group": "P-62m", "property": "orbital make-up of the electronic states", "method": {"name": "r²SCAN, with Löwdin's projections of the states", "program": "our DFT code", "known_error": "In our tests on 61 crystals, our DFT code and VASP agreed within 0.05 eV on a centre and 1 point on a share nine times in ten, but another choice of orbitals often changes a share by 10 to 60% of itself, and typically moves a centre by 0.1 eV, or by 0.3 for an early metal's d and 0.7 for a metal's p."}, "notes": ["Our DFT code projects the states on free atoms' orbitals, made orthogonal by Löwdin's method, and our own script averages over energy, so counts and shares are approximate.", "A shell's centre is the mean energy of the middle 80% of its filled states, over all its element's atoms, and its marks are the means around their 10% and 90% points. Its count includes its share of the bonds, so a formally empty shell has one too.", "Energies are from the Fermi level, and states are counted down to −17 eV. A shell may have gaps between its marks, so its centre is a mean and needn't be a level. Weight in a distant band can pull a mark far out, and the centre too.", "Densities of states are of both spins, and are converged to about 5%, except beside narrow peaks and in dips. Those at the Fermi level are averaged over about 0.1 eV, so beside a steep edge they take in its tail.", "The rest of the states lies in shells that aren't named, such as most elements' outer s, or in no orbital, as between the atoms. Most metals' empty p shells aren't projected on, so their neighbours' counts and shares take in part of that weight.", "These states are calculated without spin–orbit coupling, which would split Bi 6p."], "values": {"filled_shells": {"Zr 4d": {"electrons_per_atom": 3.1, "centre_eV": -1.71, "lower_mark_eV": -4.8, "upper_mark_eV": -0.4}, "Ga 4s": {"electrons_per_atom": 1.2, "centre_eV": -6.5, "lower_mark_eV": -7.2, "upper_mark_eV": -3.7}, "Ga 4p": {"electrons_per_atom": 2.5, "centre_eV": -2.04, "lower_mark_eV": -4.5, "upper_mark_eV": -0.9}, "Bi 6s": {"electrons_per_atom": 1.5, "centre_eV": -12.03, "lower_mark_eV": -12.3, "upper_mark_eV": -9.9}, "Bi 6p": {"electrons_per_atom": 3.5, "centre_eV": -3.7, "lower_mark_eV": -5.3, "upper_mark_eV": -1.8}}, "states_at_the_fermi_level_per_eV_per_atom": 0.52, "mean_states_per_eV_per_atom_in_ranges_from_the_fermi_level": {"−1.5 to 0 eV": 0.89, "−0.3 to 0 eV": 0.51, "0 to 0.3 eV": 0.55, "0 to 1.5 eV": 0.68}, "shares_at_the_fermi_level_percent": {"Zr 4d": 88, "Ga 4p": 4, "Bi 6p": 3, "the rest": 5}, "states_at_the_fermi_level_per_eV_per_atom_of_its_element": {"Zr 4d": 0.74, "Ga 4s": 0.006, "Ga 4p": 0.1, "Bi 6s": 0.005, "Bi 6p": 0.074}}, "structure": {"cell": {"a": 8.406, "c": 5.759}, "sites": [["Zr", "3f", 0.2522, 0, 0], ["Zr", "3g", 0.7579, 0, 0.5], ["Zr", "4h", "1/3", "2/3", 0.2387], ["Ga", "3f", 0.6153, 0, 0], ["Bi", "3g", 0.3978, 0, 0.5]], "relaxed_in": "r²SCAN", "starting_structure": "a calculated one, made by putting other elements into a structure from the Materials Project or the Crystallography Open Database and relaxing it with the learned potential PET-OMat"}, "ground_state": {"method": "r²SCAN", "program": "our DFT code", "energy_above_hull_meV_per_atom": 46, "magnetic_order": "none"}, "notes_on_the_results": {"notes": ["Within 1.5 eV of the Fermi level the density of states, per eV and atom and averaged over about 0.1 eV, is highest (1.30) at +0.60 eV. It stays above half of that from +0.33 to +0.78 eV. Within 1.5 eV of the Fermi level it is lowest (0.43) at +1.00 eV."]}, "run_times": {"this_property": ["Our DFT code, r²SCAN single point with density of states (16 atoms, 150 k-points, 972-point k-mesh for the density of states): 69 s on 16 vCPUs (AMD EPYC)."]}}